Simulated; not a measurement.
{"formula": "Sr3Ga4O9", "space_group": "P-1", "property": "point defect", "of": {"defect": "interstitial Sr"}, "method": {"name": "r²SCAN supercell at one k-point, searched from several starting structures in PBEsol, corrected for its size, and set against HSE06's band edges", "program": "VASP 6.6.1, with our DFT code for the band edges and the permittivity, and pydefect 0.10.1 for the correction"}, "notes": ["Charges from +2 to 0 were calculated, in a supercell of 96 atoms whose images lie 11.8 Å apart. There, at one mean-value k-point, away from Γ, VASP relaxed 50 defect structures with PBEsol, and then, with r²SCAN, the best at each charge that the defect held. A relaxation stops, often at its first step in the second functional, once it is predicted to gain under 4 meV more in the first or 8 meV in the second, and that gain is counted. One that runs out of steps may have up to 50 meV left. The size correction (after Kumagai and Oba) uses a static permittivity of 8.3 to 10.1 by axis.", "Only its likeliest places were calculated, so a lower one may have been missed. Only the nearest neighbours are listed, so longer bonds may be left out.", "The remaining notes are on the crystal's structure and ground state.", "The gap in r²SCAN is typically 20 to 30% too narrow, by our tests."], "caution": "Some of these results are doubtful; see the notes after them.", "structure": {"cell": {"a": 6.752, "b": 8.037, "c": 9.721, "alpha": 85.1, "beta": 72.56, "gamma": 74.36}, "sites": [["Sr", "2i", 0.0587, 0.0521, 0.1889], ["Sr", "2i", 0.1855, 0.5684, 0.177], ["Sr", "2i", 0.3132, 0.2148, 0.4605], ["Ga", "2i", 0.2511, 0.7496, 0.4434], ["Ga", "2i", 0.3355, 0.5515, 0.7336], ["Ga", "2i", 0.3906, 0.1709, 0.8006], ["Ga", "2i", 0.4388, 0.8055, 0.919], ["O", "2i", 0.0195, 0.8168, 0.3761], ["O", "2i", 0.206, 0.3734, 0.7632], ["O", "2i", 0.2171, 0.7409, 0.6383], ["O", "2i", 0.2425, 0.0155, 0.8984], ["O", "2i", 0.292, 0.2423, 0.2027], ["O", "2i", 0.3016, 0.6359, 0.9123], ["O", "2i", 0.377, 0.5223, 0.371], ["O", "2i", 0.4104, 0.801, 0.1143], ["O", "2i", 0.4368, 0.8973, 0.3849]], "relaxed_in": "r²SCAN", "starting_structure": "a calculated one from the Materials Project"}, "values": {"stable_charges": null, "transition_levels": null, "formation_energy_with_fermi_level_at_valence_band_top_eV": null, "formation_energy_with_fermi_level_in_mid_gap_eV": null}, "ground_state": {"method": "r²SCAN", "program": "our DFT code", "energy_above_hull_meV_per_atom": 0, "magnetic_order": "none"}, "notes_on_the_results": {"notes": ["The band edges are HSE06's, by our DFT code, 4.6 eV apart. Aligned by the mean electrostatic potential, HSE06's valence-band top lies 0.77 eV below r²SCAN's, and its conduction-band bottom 0.33 eV above r²SCAN's, whose gap is 3.53 eV with the supercell's settings. Unless it is said below, a deep level stays put while those edges move, so its depth changes by that edge's shift.", "The defect's levels aren't settled, since at a charge of 0 the whole cell rearranged. Started from the same rearrangement, the perfect supercell gains nothing that matters in PBEsol, so the rearrangement is the defect's own, and reaches too far for this cell.", "The study goes on without counting those runs of the defect, so none of the numbers below is settled. That leaves no calculated state at a charge of 0, though one there may be stable. It may lie far lower, so any formation energy below may be far too high, and any charge beyond those that were calculated is a guess. As the Fermi level rises through the gap, the defect's charge goes from +2 to +1, then 0. (+2/+1) isn't settled: at a charge of +1, the search for a trapped electron found only one that has at most a quarter of its orbital on any one atom, and whose depth this method can't give. Such a carrier can still be a small polaron that one atom shares with its neighbours. By r²SCAN or r²SCAN+rVV10, with the self-interaction taken out, most that we examined had over two thirds of their orbital on seven atoms. (+1/0) isn't settled: at a charge of +1, the search for a trapped electron found only one that has at most a quarter of its orbital on any one atom, and whose depth this method can't give. It isn't known whether the defect can turn negative.", "At a charge of +2, it has 5 O at 2.42 to 2.59 Å.", "Formation energy, not settled: −0.33 eV with the Fermi level in mid-gap (−4.97 eV at the valence-band top and 4.00 eV or less at the conduction-band bottom), under the conditions of growth that favour the defect most, with a chemical potential, counted from the element at 0 K, of −2.20 eV for Sr, in equilibrium with solid SrGa₄ from the Materials Project and solid Sr₂Ga₂O₅ from the Materials Project. Under the conditions that favour it least, it costs 3.03 eV more. Where the energy is below zero, the defect would form until it had moved the Fermi level.", "At a charge of +2 and 0 at least one starting structure didn't settle, or rearranged the whole cell, and is left out.", "These further numbers aren't settled. A state at a charge of 0 isn't counted, since the whole cell rearranged. If it is counted, then by r²SCAN's own states, at +2 and 0, (+2/0) lies 0.27 eV below the conduction-band bottom. At a charge of +1 the search for a trapped electron found one that is bound by 0.81 eV, but only 24% of it lies on its leading atom. The distortion that traps the electron costs 2.30 eV, so that its light would peak at 1.53 eV."], "on_the_method": {"known_error": "This sort of defect wasn't checked systematically, but donors' levels deeper than 0.1 eV were 0.4 eV from measured ones on average, and anion vacancies' 0.6 eV; formation energies were 0.5 eV off for Schottky and Frenkel pairs, nearly all in halides, and a like calculation of neutral oxygen vacancies was 0.8 eV off."}}, "run_times": {"this_property": ["Our DFT code, r²SCAN single point (32 atoms, 24 k-points): 13 s on 4 vCPUs (Intel Xeon 6975P-C).", "Our DFT code, HSE06 single point with band energies (32 atoms, 12 k-points, bands at 7 k-points): 5.2 min on 16 vCPUs (AMD EPYC).", "Our DFT code, r²SCAN single point with band energies (32 atoms, 60 k-points, bands at 4 k-points): 36 s on 4 vCPUs (AMD EPYC 9R45).", "Our DFT code, r²SCAN DFPT Γ-point phonons, permittivity and Born charges with their ground state (32 atoms, 24 k-points, further k-points of its own for the field's response): 2.4 min on 16 vCPUs (AMD EPYC).", "pydefect, finite-size charge corrections, 32 runs: 2 to 5 s each on 4 vCPUs, summing to 91 s.", "Its runs, timed or not, include those on the perfect crystal, and any on an element, but not those behind its hull of competing phases."]}}